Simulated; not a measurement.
{"formula": "Yb2IrGe2", "space_group": "C2/m", "property": "plasma frequency and Fermi velocity", "method": {"name": "r²SCAN", "program": "The DFT code and BoltzTraP2 26.3.1", "known_error": "In our tests on 28 metals, its plasma frequencies missed the measured ones by 13% in the median and were mostly too high, most of all in the magnets Fe and FeSn, at 1.7 and 2.6 times the measured."}, "notes": ["BoltzTraP2 interpolated the bands from 282 irreducible k-points. The sums over the Fermi surface are at 300 K, without spin–orbit coupling. The plasma frequency is Drude's, unscreened. All electrons are taken to have one mean free path λ, which isn't calculated. Correlations that make electrons heavier are left out.", "These are the figures of the magnetic order that is given, and can change much with that order.", "The remaining notes are on the crystal's structure and ground state.", "r²SCAN binds trivalent Yb too weakly, by about 0.6 eV for each Yb atom beyond its usual error, and divalent YbCl₂ by 0.4, in our tests against measurement. It also puts Yb's filled 4f levels too high, which narrows the gap of a compound of divalent Yb or closes it."], "caution": "The crystal's structure or ground state is in some doubt; see the notes after the results.", "values": {"plasma_frequency_eV": 2.63, "rms_fermi_velocity_1e5_m_per_s": 1.71, "resistivity_times_mean_free_path_1e-16_ohm_m2": 20.6, "lowest_plasma_frequency_eV": 1.36, "highest_plasma_frequency_eV": 3.79, "resistivity_times_mean_free_path_along_best_axis_1e-16_ohm_m2": 11.6, "resistivity_times_mean_free_path_along_worst_axis_1e-16_ohm_m2": 46.4, "spin_polarisation_of_current_percent": 65}, "structure": {"cell": {"a": 10.535, "b": 4.249, "c": 10.331, "beta": 117.07}, "sites": [["Yb", "4i", 0.0051, 0, 0.3294], ["Yb", "4i", 0.1877, 0, 0.1129], ["Ir", "4i", 0.2753, 0, 0.6598], ["Ge", "4i", 0.346, 0, 0.4442], ["Ge", "4i", 0.4822, 0, 0.1161]], "relaxed_in": "r²SCAN", "starting_structure": "a measured one from the Crystallography Open Database"}, "ground_state": {"method": "r²SCAN", "program": "dft", "energy_above_hull_meV_per_atom": 0, "magnetic_order": "ferromagnetic", "kind_of_order_is_decided_in_this_method": false}, "notes_on_the_results": {"notes": ["The plasma frequency is 3.79 eV along b, 2.14 normal to the bc plane and 1.36 along c, with a root mean square of 2.63.", "The resistivity times λ is 11.6 × 10⁻¹⁶ Ω m² along b, 26.1 at 9° from the normal to the bc plane and 46.4 at 9° from c, with a harmonic mean of 20.6.", "The mean plasma frequency is 2.39 eV for the majority spin and 1.10 eV for the minority spin, which add in squares. In these sums the two spins have 0.20 and 1.68 states per eV and atom, with root-mean-square velocities of 4.80 and 0.75 × 10⁵ m/s. With one relaxation time, the current's spin polarisation is 65%, in favour of the majority spin.", "The remaining notes are on the crystal's structure and ground state.", "Its volume ends 5% larger than in the measured structure from which it began, which is beyond the usual error.", "The magnetic order is undecided, since the lowest states are too close to rank with confidence. DFT often gives a metal weak moments that the real one lacks, so this one's may not be real.", "Spin–orbit coupling takes the ground state's density of states at the Fermi level from 1.63 to 2.50 per eV per atom. So large a change may come from a sharp peak, and is then unreliable.", "Spin–orbit coupling takes the ground state's largest spin moment from 0.32 to 0.20 μB."]}, "run_times": {"this_property": ["r²SCAN single point with band energies, 3 runs (10 atoms, 480 k-points, spin-polarised): from 7.5 min (bands at 282 k-points) to 7.8 min (bands at 320 k-points) on 32 vCPUs (AMD EPYC), summing to 23 min.", "BoltzTraP2, band interpolation and Boltzmann transport, 2 runs (10 atoms, 28 bands): 7 s (128 irreducible k-points) and 8 s (282 irreducible k-points) on 4 vCPUs (Intel Xeon).", "Together these used 12 vCPU-hours."]}}